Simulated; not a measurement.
{"formula": "SrRhH5", "space_group": "Pbcm", "property": "relaxed structure and formation energy", "method": {"name": "r²SCAN", "program": "dft", "known_error": "On compounds other than oxides and halides in our tests, it missed measured formation enthalpies by 0.06 eV per atom and volumes by 1.6% on average. Its competing phases and elements may have used any of our builds. Put on one zero, their energies agreed within 0.13 meV per atom in nine of ten, but about one magnetic run in fifty ended in another state."}, "notes": ["A learned potential took the relaxation's first steps, and DFT finished it. No distortion of lower symmetry was looked for, except any that an order of spins or orbitals brings, so the crystal may be unstable against one.", "The hull is built from a list of measured and predicted phases of these elements, in the same method. Most of those were relaxed by a learned potential and then loosely by DFT, which in a few left the potential's cell as it was.", "In our tests the cohesive energies of 22 transition metals missed by 0.4 eV per atom on average, and a compound carries its elements' errors in proportion.", "The formation energy leaves out zero-point energy, which matters with so much hydrogen.", "A label such as H1 counts that element's sites, in the structure's order.", "The formation energy is relative to fcc Sr (ferromagnetic in r²SCAN, unlike the real metal; the moments lower that metal by about 8 meV per Sr atom), fcc Rh and H₂ molecules.", "Our list of phases has no other structure of this formula, so none was compared.", "The gap in r²SCAN is typically 20 to 30% too narrow, by our tests."], "values": {"formation_energy_eV_per_atom": -0.527, "energy_above_hull_meV_per_atom": 0, "cohesive_energy_eV_per_atom": 3.23, "band_gap_eV": 1.9, "gap_is_direct": false, "least_direct_gap_eV": 2.19, "density_g_per_cm3": 4.6, "volume_Å3_per_atom": 10.08, "magnetic_order": "none", "dimensions_of_bonding": 3, "is_polar": false, "nearest_neighbours_Å": {"Rh–H": 1.59, "Sr–H": 2.46}, "neighbours": {"Sr": "12 H at 2.46 to 2.97 Å", "Rh": "6 H (2 at 1.59, 2 at 1.64 and 2 at 1.75 Å) [RhH₆ octahedron, angles 84 to 102°]", "H1": "2 Rh at 1.75 Å (133° apart) and 2 Sr at 2.63 Å", "H2": "1 Rh at 1.64 Å and 3 Sr (2 at 2.54 and 1 at 2.97 Å)", "H3": "1 Rh at 1.64 Å and 3 Sr (1 at 2.46 and 2 at 2.72 Å)", "H4": "1 Rh at 1.59 Å and 2 Sr at 2.57 Å"}, "shortest_distances_of_other_pairs_Å": {"Rh–Rh": 3.21, "Sr–Rh": 3.33, "Sr–Sr": 3.99}, "lowest_mixture_of_other_formulas": [{"formula": "Sr3Rh2H12", "space_group": "P-3m1", "share_of_atoms": 0.809, "formation_energy_eV_per_atom": -0.607, "structure_is_by_analogy": true}, {"formula": "Rh3H8", "space_group": "I4/mmm", "share_of_atoms": 0.175, "formation_energy_eV_per_atom": -0.03, "structure_is_from": "our own calculations"}, {"formula": "H2", "share_of_atoms": 0.016}], "energy_above_that_mixture_meV_per_atom": -29}, "structure": {"cell": {"a": 4.969, "b": 12.065, "c": 4.709}, "sites": [["Sr", "4d", 0.2351, 0.1164, 0.25], ["Rh", "4d", 0.2504, 0.8406, 0.25], ["H", "4c", 0.8901, 0.25, 0], ["H", "4d", 0.0471, 0.3996, 0.25], ["H", "4d", 0.4313, 0.3036, 0.25], ["H", "8e", 0.3219, 0.5716, 0.5085]], "relaxed_in": "r²SCAN", "before_relaxation": {"source": "a guess, made by putting other elements into another crystal's structure, and relaxing or resizing it with learned potentials", "space_group": "Pbcm", "cell": {"a": 4.967, "b": 12.112, "c": 4.722}, "sites": [["Sr", "4d", 0.2381, 0.116, 0.25], ["Rh", "4d", 0.2437, 0.8407, 0.25], ["H", "4c", 0.9015, 0.25, 0], ["H", "4d", 0.0515, 0.4009, 0.25], ["H", "4d", 0.4356, 0.3055, 0.25], ["H", "8e", 0.3197, 0.5706, 0.5119]]}}, "notes_on_the_results": {"notes": ["Through its 12 H, Sr shares faces with 2 Sr and 1 Rh, edges with 6 Sr and 5 Rh, and a corner with 1 Rh. Through its 6 H, Rh shares a face with 1 Sr, edges with 5 Sr, and corners with 1 Sr and 2 Rh (Rh–H–Rh 133°).", "The relaxed crystal is itself among the listed phases, one built by analogy with a form of SrAlH₅.", "No moments survive from a start with parallel spins.", "The band gap is indirect, from Γ to a point near k = (0.14, 0, 0.43). The least direct gap lies at a point near k = (0, 0, 0.19). Here k is in the reciprocal axes of the conventional cell."]}, "run_times": {"relaxation_and_ground_state": ["The learned potential PET-MAD, first guess at the structure, which DFT may not use (28 atoms): 14 s on 4 vCPUs (AMD EPYC).", "r²SCAN single point (28 atoms, 32 k-points, spin-polarised): 10 s on 4 vCPUs (AMD EPYC).", "r²SCAN single point (28 atoms, 128 k-points): 9 s on 16 vCPUs (AMD EPYC).", "r²SCAN relaxation (28 atoms, 32 k-points, 6 steps): 10 s on 16 vCPUs (AMD EPYC).", "r²SCAN single point with band energies (28 atoms, 32 k-points, bands at 70 k-points): 8 s on 16 vCPUs (AMD EPYC).", "r²SCAN single point with band energies (28 atoms, 32 k-points, bands at 21 k-points): 9 s on 4 vCPUs (AMD EPYC).", "Together these used 9.4 vCPU-minutes."]}}